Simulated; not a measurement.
{"material": "amorphous HfSiO₄", "defect": "Ti in place of Hf", "method": "These results are calculated by density functional theory, in the hybrid HSE06 unless a key names another functional. The film is modelled by 6 periodic cells, with no surface, which were chosen from 8 for a low energy, a wide gap and few dangling bonds. First the learned potential PET-MAD-S 1.6 quenched them from the melt at about 70 K/ps, with springs to keep hot anions from pairing. r²SCAN then aged each by keeping whichever of over 100 local disturbances lowered it, and r²SCAN+rVV10 relaxed it to zero stress. Plain r²SCAN then relaxed its atoms once more. Each site is a random Hf atom of a cell. The film only relaxes about the defect, and isn't melted or annealed with it, so an impurity that was there during growth may be bonded otherwise. Our plane-wave PAW DFT code relaxed each charge at fixed volume and spin, first in r²SCAN (500 eV) from distorted starts and from the neighbouring charges' structures, and then in HSE06 (450 eV) from the best of those, at Γ. Spin–orbit coupling and zero-point motion are left out. Charged cells have Kumagai and Oba's correction, and vertical levels that of Gake et al., both in our own code, with the film's dielectric constants from perturbation theory in r²SCAN, at Γ in one to three of its cells.", "known_error": "In our tests, mostly on vacancies, H and main-group guests in oxides and nitrides, a site's thermodynamic level in HSE06 moved by 0.05 eV in VASP at the same structures (root mean square), by 0.2 in a cell four times as large, and by 0.2 with 60% more starts, which moved a mean of six sites by 0.1. Most hardly moved, and a few by 1 eV or more. Those starts moved HSE06's vertical levels by 0.4 eV, and formation energies in both HSE06 and r²SCAN by 0.2, apart from two sites in Si₃N₄. Where we compared them, HSE06's gaps of such cells lay from about 1.5 eV under measured ones (SiO₂ and AlN) to about 1 over (Nb₂O₅), so whether a level near an edge is in a real film's gap isn't settled.", "check_against_measurements": "In HSE06, eleven vertical levels in amorphous oxides were 0.9 eV from measured absorption, photoemission and detrapping energies (root mean square), which misses our bar of 0.6, though an absorption also has the attraction that these leave out. The error in a change was 1.2 eV, against 2.1 for predicting none. HSE06's thermodynamic levels in two silicate glasses failed against redox potentials in melts: under 80% of pairs were in order, and changes were worse than predicting none. A melt compensates each charge and these cells don't, and the errors follow the defect's charge, by about 1 eV for each unit.", "definitions": "A level is the Fermi level at which two relaxed charges are equal in energy, whatever barrier lies between them. A vertical level keeps the atoms of its first charge, and has no attraction between electron and hole. Each method's edges are its own highest filled and lowest empty levels of the same cell with nothing added. They can be tail states, and they and the film's own traps can lie on the miscoordinated atoms that a fast quench leaves. U is the level at which a charge gains an electron less that at which it loses one. It is given only at sites where every carrier is on or beside the defect, and the spin on the Ti changes in both steps with no bond between anions made or broken, so its mean needn't be the difference of the mean levels. A carrier counts as spread if under about half of it lies in a sphere of 15 atoms' volume. So small a cell can't hold a shallow, hydrogen-like state. A state with no unpaired electron is spin-restricted. Each method has its own state of each charge, which is the lowest that it found, except that one with a spread carrier has to be 0.7 eV lower to count, and one with a carrier trapped elsewhere 0.5 eV. Charges that weren't tried can be lower, as the film itself can trap further carriers. A bond is any contact within 0.45 Å of the covalent radii's sum that no third atom bridges at over 80°. Formation energies have the Fermi level at the method's own valence edge, and exchange atoms with ω-Ti and hcp Hf. They leave out what the glass itself gained, where undoing the defect shows a gain. If the Ti held all the change, its formal valence would be the charge plus 4. An atom's spin or share is that in its Voronoi cell.", "charges_tried": ["+1", "0", "−1", "−2"], "site": "4 of 6", "place_angstrom": [4.65, 9.94, 5.41], "bonds_of_the_Hf_that_was_there_in_r2scan": "O at 2.06, O at 2.12, O at 2.14, O at 2.15, O at 2.16, O at 2.16, O at 2.19 Å", "the_host_cells_atoms_by_number_of_bonds_in_r2scan": {"Hf": {"5": 4, "6": 9, "7": 5}, "O": {"2": 37, "3": 33, "4": 2}, "Si": {"4": 18}}, "structure_before_relaxing_made_from_the_r2scan_host": {"lattice_angstrom": [[11.671, 0.136, -0.065], [0.136, 11.793, 0.113], [-0.066, 0.114, 11.023]], "positions_angstrom": {"Hf1": [11.41, 11.2, 8.56], "Hf2": [6.62, 8.73, 2.95], "Hf3": [5.67, 0.86, 3.98], "Hf4": [9.27, 8.8, 1.05], "Hf5": [10.23, 3.2, 1.16], "Hf6": [3.83, 8.27, 1.97], "Hf7": [5.29, 6.45, 5.55], "Hf8": [5.61, 5.52, 9.22], "Hf9": [6.31, 8.98, 8.08], "Hf10": [10.28, 2.3, 8.36], "Hf11": [6.39, 11.01, 0.47], "Hf12": [8.24, 10.66, 5.15], "Hf13": [5.71, 2.35, 0.66], "Hf14": [7.97, 11.83, 8.65], "Hf15": [9.15, 7.39, 5.7], "Hf16": [7.79, 4.68, 6.71], "Hf17": [9.25, 2.15, 4.93], "O18": [7.54, 10.64, 6.95], "O19": [0.67, 1.09, 8.43], "O20": [11.48, 3.58, 7.49], "O21": [1.17, 6.86, 9.68], "O22": [1.81, 2.32, 6.34], "O23": [0.93, 4.69, 5.54], "O24": [10.71, 7.82, 8.32], "O25": [3.38, 10.98, 4.02], "O26": [9.76, 3.53, 10.1], "O27": [8.96, 8.13, 10.3], "O28": [9.8, 1.26, 1.34], "O29": [9.29, 5.88, 3.7], "O30": [0.27, 10.84, 6.74], "O31": [4.72, 10.29, 7.57], "O32": [9.98, 5.2, 1.3], "O33": [6.14, 0.87, 2.03], "O34": [3.28, 0.73, 7.89], "O35": [2.2, 9.01, 2.75], "O36": [5.1, 0.8, 10.74], "O37": [0.75, 9.47, 9.25], "O38": [7.55, 3.04, 0.27], "O39": [1.28, 7.79, 7.23], "O40": [2.63, 3.85, 2.88], "O41": [7.49, 4.55, 8.91], "O42": [5.82, 8.44, 6.19], "O43": [0.48, 3.04, 1.47], "O44": [7.77, 3.82, 4.8], "O45": [8.24, 8.19, 7.69], "O46": [6.71, 10.28, 9.63], "O47": [8.19, 11.91, 10.83], "O48": [2.85, 3.02, 0.34], "O49": [10.01, 11.86, 4.85], "O50": [3.21, 7.4, 0.32], "O51": [4.95, 3.49, 9.88], "O52": [6.02, 0.78, 8.04], "O53": [11.15, 2.63, 5.03], "O54": [9.58, 10.19, 8.83], "O55": [1.72, 5.28, 0.78], "O56": [2.62, 9.2, 5.48], "O57": [9.0, 2.96, 6.75], "O58": [11.02, 7.04, 5.2], "O59": [4.76, 8.36, 3.94], "O60": [8.16, 2.05, 8.95], "O61": [5.77, 5.23, 7.15], "O62": [3.35, 5.34, 9.81], "O63": [4.64, 2.51, 4.15], "O64": [10.49, 0.72, 9.95], "O65": [5.55, 7.44, 8.97], "O66": [5.17, 9.63, 1.46], "O67": [9.67, 0.57, 7.51], "O68": [6.45, 5.68, 0.0], "O69": [5.45, 6.95, 2.13], "O70": [7.2, 4.95, 2.42], "O71": [1.85, 6.92, 4.72], "O72": [10.32, 10.45, 0.78], "O73": [4.59, 5.15, 4.21], "O74": [0.56, 10.4, 4.23], "O75": [7.75, 9.99, 1.79], "O76": [9.26, 3.27, 3.03], "O77": [0.17, 5.55, 3.18], "O78": [9.28, 5.81, 6.89], "O79": [6.27, 10.54, 4.17], "O80": [7.31, 6.32, 5.37], "O81": [7.77, 7.42, 1.72], "O82": [2.49, 3.04, 8.75], "O83": [10.49, 7.73, 2.14], "O84": [10.0, 9.55, 5.61], "O85": [8.04, 8.71, 4.37], "O86": [7.51, 0.94, 4.7], "O87": [4.97, 3.69, 1.9], "O88": [4.8, 0.22, 5.76], "O89": [3.67, 6.99, 6.59], "Si90": [9.37, 8.56, 8.81], "Si91": [6.72, 6.18, 1.47], "Si92": [3.33, 3.66, 9.94], "Si93": [0.61, 7.98, 8.66], "Si94": [10.43, 6.18, 2.49], "Si95": [9.82, 11.92, 0.34], "Si96": [11.12, 10.73, 5.34], "Si97": [4.7, 0.16, 7.4], "Si98": [4.22, 3.85, 3.33], "Si99": [2.11, 9.98, 4.02], "Si100": [0.49, 3.26, 6.1], "Si101": [2.05, 1.76, 7.84], "Si102": [0.53, 5.99, 4.7], "Si103": [2.3, 6.34, 10.68], "Si104": [8.12, 3.38, 9.85], "Si105": [1.89, 3.8, 1.45], "Si106": [8.33, 4.56, 3.47], "Si107": [2.34, 7.66, 6.06], "Ti108": [4.65, 9.94, 5.41]}}, "gap_in_hse06_ev": 5.93, "gap_in_r2scan_ev": 4.77, "levels": [{"charges": "+1/0", "above_valence_edge_in_hse06_ev": 0.49, "below_conduction_edge_in_hse06_ev": 5.44, "above_valence_edge_in_r2scan_ev": -0.1, "notes_on_hse06": ["Here the spin changes on the atoms beside the Ti, and hardly on the Ti itself."]}, {"charges": "0/−1", "above_valence_edge_in_hse06_ev": 3.72, "below_conduction_edge_in_hse06_ev": 2.21, "above_valence_edge_in_r2scan_ev": 3.25}, {"charges": "−1/−2", "above_valence_edge_in_hse06_ev": 5.36, "below_conduction_edge_in_hse06_ev": 0.57, "above_valence_edge_in_r2scan_ev": 4.52}], "vertical_levels": [{"from_charge": "+1", "to_charge": "0", "above_valence_edge_in_hse06_ev": 2.37, "below_conduction_edge_in_hse06_ev": 3.57}, {"from_charge": "0", "to_charge": "−1", "above_valence_edge_in_hse06_ev": 4.94, "below_conduction_edge_in_hse06_ev": 0.99}, {"from_charge": "−1", "to_charge": "0", "above_valence_edge_in_hse06_ev": 2.51, "below_conduction_edge_in_hse06_ev": 3.43}, {"from_charge": "−1", "to_charge": "−2", "above_valence_edge_in_hse06_ev": 6.53, "below_conduction_edge_in_hse06_ev": -0.59, "notes_on_hse06": ["Here it lies within the conduction band."]}, {"from_charge": "−2", "to_charge": "−1", "above_valence_edge_in_hse06_ev": 4.19, "below_conduction_edge_in_hse06_ev": 1.74}], "u_by_charge_in_hse06_ev": {"−1": 1.64}, "states_in_hse06": [{"charge": "+1", "unpaired_electrons": 1, "carriers": "on or beside the defect", "lowest_of_the_charges_tried_at_fermi_levels": "below 0.49 eV", "formation_energy_in_r2scan_ev": 1.62, "correction_included_in_hse06_ev": 0.01, "bonds_of_the_added_Ti": "O at 1.89, O at 1.93, O at 2.00, O at 2.02, O at 2.11, O at 2.14, O at 2.28 Å", "atoms_with_most_spin": [{"atom": "O42", "spin": 0.78, "from_the_added_atom_angstrom": 2.3, "bonds": "Hf at 2.19, Hf at 2.20, Ti at 2.28 Å"}, {"atom": "O89", "spin": 0.16, "from_the_added_atom_angstrom": 3.3, "bonds": "Si at 1.60, Hf at 2.00 Å"}], "other_minima": [{"uncorrected_energy_over_this_in_hse06_ev": -0.49, "unpaired_electrons": 1, "carriers": "some trapped elsewhere in the film"}, {"uncorrected_energy_over_this_in_hse06_ev": -0.18, "unpaired_electrons": 1, "carriers": "some trapped elsewhere in the film"}], "unpaired_electrons_tried_in_either_method": [1], "starts": {"HSE06": 4, "r²SCAN": 10}, "largest_force_ev_per_angstrom": 0.023, "relaxed_positions_of_atoms_that_moved_over_0.15_angstrom": {"Hf7": [5.31, 6.22, 5.64], "O31": [4.74, 10.22, 7.29], "O39": [1.42, 7.81, 7.3], "O42": [5.74, 8.34, 6.01], "O59": [4.65, 8.71, 3.81], "O61": [5.75, 5.06, 7.2], "O65": [5.64, 7.41, 8.83], "O68": [6.3, 5.75, 0.09], "O69": [5.4, 7.02, 2.28], "O85": [7.89, 8.69, 4.46], "O88": [4.73, 0.21, 5.62], "O89": [3.84, 7.21, 6.57], "Si97": [4.68, 0.09, 7.25], "Ti108": [4.55, 10.09, 5.16]}}, {"charge": "0", "unpaired_electrons": 0, "lowest_of_the_charges_tried_at_fermi_levels": "above 0.49 eV and below 3.72 eV", "formation_energy_in_r2scan_ev": 1.52, "bonds_of_the_added_Ti": "O at 1.88, O at 2.01, O at 2.03, O at 2.07, O at 2.08, O at 2.10, O at 2.16 Å", "other_minima": [{"uncorrected_energy_over_this_in_hse06_ev": 0.19, "unpaired_electrons": 0}], "unpaired_electrons_tried_in_either_method": [0], "starts": {"HSE06": 3, "r²SCAN": 9}, "largest_force_ev_per_angstrom": 0.022, "relaxed_positions_of_atoms_that_moved_over_0.15_angstrom": {"O25": [3.56, 10.94, 4.04], "O39": [1.38, 7.9, 7.3], "O56": [2.79, 9.24, 5.54], "O74": [0.71, 10.47, 4.32], "Si99": [2.24, 10.01, 4.1]}}, {"charge": "−1", "unpaired_electrons": 1, "carriers": "on or beside the defect", "lowest_of_the_charges_tried_at_fermi_levels": "above 3.72 eV and below 5.36 eV", "formation_energy_in_r2scan_ev": 4.77, "correction_included_in_hse06_ev": 0.31, "bonds_of_the_added_Ti": "O at 2.09, O at 2.10, O at 2.10, O at 2.12, O at 2.13, O at 2.13, O at 2.22 Å", "atoms_with_most_spin": [{"atom": "Ti108", "spin": 0.89}], "other_minima": [{"uncorrected_energy_over_this_in_hse06_ev": 0.12, "unpaired_electrons": 1}], "unpaired_electrons_tried_in_either_method": [1], "starts": {"HSE06": 2, "r²SCAN": 8}, "largest_force_ev_per_angstrom": 0.035, "relaxed_positions_of_atoms_that_moved_over_0.15_angstrom": {"Hf3": [5.57, 0.75, 3.98], "O74": [0.65, 10.52, 4.26]}}, {"charge": "−2", "unpaired_electrons": 2, "carriers": "on or beside the defect", "lowest_of_the_charges_tried_at_fermi_levels": "above 5.36 eV", "formation_energy_in_r2scan_ev": 9.29, "correction_included_in_hse06_ev": 0.93, "bonds_of_the_added_Ti": "O at 2.13, O at 2.17, O at 2.18, O at 2.22, O at 2.22, O at 2.27, O at 2.37 Å", "atoms_with_most_spin": [{"atom": "Ti108", "spin": 1.63}], "unpaired_electrons_tried_in_either_method": [0, 2], "starts": {"HSE06": 1, "r²SCAN": 15}, "largest_force_ev_per_angstrom": 0.021, "relaxed_positions_of_atoms_that_moved_over_0.15_angstrom": {"Hf3": [5.4, 0.66, 4.0], "O25": [3.53, 11.23, 3.98], "O31": [4.71, 10.27, 7.74], "O35": [2.31, 9.25, 2.77], "O56": [2.63, 9.36, 5.45], "O74": [0.68, 10.65, 4.24], "O79": [6.4, 10.48, 4.1], "Si99": [2.26, 10.23, 4.06], "Si107": [2.37, 7.83, 6.01]}}]}